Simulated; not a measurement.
{"formula": "Nb4AlC3", "space_group": "P6_3/mmc", "property": "lattice thermal conductivity", "of": {"temperature_K": 600}, "method": {"name": "the phonons' Boltzmann equation with three-phonon, four-phonon and isotope scattering but none by electrons, and wave-like tunnelling between branches, on forces from r²SCAN", "program": "The DFT code, phono3py 4.13 and FourPhonon 1.3, with our own scripts for the force constants", "known_error": "In our test on six metals, against the lattice's part in published calculations that have the electrons' scattering, three came within 15% and three were about 2 to 4 times too high, and four carbides and nitrides that we checked for their high values were 4 to 9 times too high."}, "notes": ["The crystal is taken as perfectly ordered, and any mixing of its elements on one kind of site, as in a solid solution, would usually lower the conductivity, and greatly if their masses differ widely.", "The conductivity is a mean over directions, for the perfect lattice as it is at 0 K, whether or not that survives to this temperature.", "The force constants were fitted to the forces in 54 randomly displaced supercells, without the long-range forces of Born charges, which need a gap.", "In r²SCAN the crystal has no gap, or one of under 0.1 eV. Heat that electrons carry, which is most of a good metal's, is left out, and so is their scattering of phonons. In our test, InAs, InSb and black phosphorus, whose calculated gaps are under 0.1 eV, came within 13% of their measured conductivities. Cu, TiC and θ-TaN came within 15% of the lattice's part in published calculations that have that scattering, but W was 4 times as high. Al was about 2 to 3.5 times as high as published even without it. TiN, HfN, TaC and NbC, which were checked for their high values, were 4 to 9 times as high as published lattice parts.", "The strongest bonds set the cubic forces' share, which says little of a loosely held atom.", "The carriers' medians are weighted by the heat that each mode carries, and that of the free path needn't be the product of the other two. These medians follow whichever modes still carry the heat, so more scattering can raise them.", "The carriers' speed along a direction is only its part that way, and the figures that name no direction are of the mean.", "Branches are counted from the lowest at each wavevector.", "The phonons' mesh has 507 wavevectors, and a listed mode's share of the heat is that of all its equivalent wavevectors together. The modes nearest Γ also stand for the longer waves that the mesh misses, so their shares, and those of the lowest frequencies, depend on the mesh. The four-phonon rates are sampled at random, so the lifetime and share of a mode that is scattered mostly that way can be far off.", "Tunnelling between branches is in the conductivity, and is left out of the shares of the heat and of the medians. Tunnelling isn't calculated again for any figure in grains, with one isotope or without four-phonon scattering.", "The grains' walls are taken to scatter every phonon.", "The heat capacity and the diffusivity too are the vibrations' alone.", "The supercells' electrons are smeared by 0.2 eV, which weakens any anomaly that comes from the Fermi surface.", "Wavevectors q are in the reciprocal axes of the conventional cell."], "caution": "Some of these results are doubtful; see the notes after them.", "structure": {"cell": {"a": 3.142, "c": 24.278}, "sites": [["Nb", "4e", 0, 0, 0.157], ["Nb", "4f", "1/3", "2/3", 0.0552], ["Al", "2c", "1/3", "2/3", 0.25], ["C", "2a", 0, 0, 0], ["C", "4f", "1/3", "2/3", 0.6083]], "relaxed_in": "r²SCAN", "starting_structure": "a calculated one from the Materials Project"}, "values": {"conductivity_W_per_m_K": 21, "conductivity_by_axis_W_per_m_K": {"a": 27, "b": 27, "c": 8.1}, "isotopically_pure_conductivity_W_per_m_K": 21, "conductivity_in_100_nm_grains_W_per_m_K": 14, "lattice_thermal_diffusivity_mm2_per_s": 6.9, "isochoric_heat_capacity_MJ_per_m3_K": 2.96, "heat_carriers": {"median_free_path_nm": 34, "median_speed_km_per_s": 2.5, "median_lifetime_ps": 13, "percent_of_heat_capacity_that_carries_half_the_heat": 5.8}, "heat_carriers_along_the_best_direction": {"median_speed_km_per_s": 2.0, "median_lifetime_ps": 13, "percent_of_heat_capacity_that_carries_half_the_heat": 3.2}, "heat_carriers_along_the_worst_direction": {"median_speed_km_per_s": 1.6, "median_lifetime_ps": 12, "percent_of_heat_capacity_that_carries_half_the_heat": 2.2}, "frequency_below_which_heat_is_carried_cm-1": {"50%": 175, "90%": 232}, "percent_of_heat_by_frequency_cm-1": {"0 to 50": 7, "50 to 75": 4, "75 to 100": 10, "100 to 125": 7, "125 to 150": 10, "150 to 175": 12, "175 to 200": 16, "200 to 225": 19, "225 to 250": 10, "over 250": 4}, "percent_of_heat_by_branch": {"1": 5, "2": 6, "3": 5, "4": 4, "5": 10, "6": 6, "7 to 48": 64}, "modes_that_carry_the_most_heat": [{"branch": 5, "at": "q = (1/13, 0, 1/3)", "equivalent_wavevectors": 12, "frequency_cm-1": 80, "speed_km_per_s": 7.0, "lifetime_ps": 18, "percent_of_heat": 3.9}, {"branch": 5, "at": "q = (1/13, 0, 0)", "equivalent_wavevectors": 6, "frequency_cm-1": 74, "speed_km_per_s": 7.4, "lifetime_ps": 21, "percent_of_heat": 3.0}, {"branch": 1, "at": "q = (1/13, 0, 1/3)", "equivalent_wavevectors": 12, "frequency_cm-1": 48, "speed_km_per_s": 4.3, "lifetime_ps": 20, "percent_of_heat": 1.6}, {"branch": 2, "at": "q = (1/13, 0, 1/3)", "equivalent_wavevectors": 12, "frequency_cm-1": 50, "speed_km_per_s": 4.6, "lifetime_ps": 16, "percent_of_heat": 1.4}, {"branch": 9, "at": "q = (2/13, 0, 0)", "equivalent_wavevectors": 6, "frequency_cm-1": 141, "speed_km_per_s": 5.3, "lifetime_ps": 33, "percent_of_heat": 1.4}, {"branch": 13, "at": "q = (2/13, 1/13, 1/3)", "equivalent_wavevectors": 24, "frequency_cm-1": 175, "speed_km_per_s": 3.7, "lifetime_ps": 17, "percent_of_heat": 1.3}, {"branch": 1, "at": "q = (1/13, 0, 0)", "equivalent_wavevectors": 6, "frequency_cm-1": 45, "speed_km_per_s": 4.6, "lifetime_ps": 21, "percent_of_heat": 1.1}, {"branch": 9, "at": "q = (2/13, 0, 1/3)", "equivalent_wavevectors": 12, "frequency_cm-1": 141, "speed_km_per_s": 5.6, "lifetime_ps": 12, "percent_of_heat": 1.1}], "heat_capacity_weighted_anharmonic_linewidth_percent_of_frequency": 0.51, "cubic_forces_at_classical_thermal_displacements_percent_of_harmonic": 17, "four_phonon_percent_of_heat_carrying_phonons_scattering": 28, "tunnelling_percent_of_conductivity": 1}, "ground_state": {"method": "r²SCAN", "program": "dft", "energy_above_hull_meV_per_atom": 10, "magnetic_order": "none"}, "notes_on_the_results": {"notes": ["Its phonons live so long that scattering by electrons, which is left out, may well dominate. So the conductivity may be several times too high, and fall too fast with temperature.", "The conductivity would be 67% higher without four-phonon scattering, and 8% lower in the relaxation-time approximation. The rise without four-phonon scattering is more than those collisions' share suggests, partly since it rests on modes with little other scattering, which are sampled coarsely.", "Our own correction for the longest sound waves, which phono3py's mesh samples poorly, gives 6% of the conductivity.", "A separate calculation of its harmonic spectrum, by frozen waves, found no imaginary mode at its own wavevectors."]}, "run_times": {"this_property": ["Drawing of randomly displaced supercells: 1 s on 4 vCPUs (AMD EPYC).", "r²SCAN single point, 58 runs: from 13 s (48 atoms, 25 k-points) to 3.5 min (80 atoms, 70 k-points) on 16 vCPUs (AMD EPYC), summing to 43 min.", "phono3py and FourPhonon, phonon Boltzmann transport with three-phonon scattering and randomly sampled four-phonon processes, after a fit of force constants to given forces (16 atoms, 507 three-phonon q-points): 5.0 min on 16 vCPUs (AMD EPYC).", "Together these used 13 vCPU-hours."]}}